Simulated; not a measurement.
{"material": "amorphous SiO₂/largely crystalline HfO₂ with an oxide layer of 75% La and 25% Sn", "family": "dipole layers between amorphous silica and largely crystalline hafnia", "design": {"dopant": "Sn", "codopant": "La", "share": 75}, "added_cations_1e14_per_cm2": {"La": 5.44, "Sn": 1.81}, "method": "Learned potentials made this structure. NEP89 quenched the two films, and PET-MAD relaxed them, and then, with every mass set to 25 u, melted the middle of the stack at 5000 K, held it at 3200 K for 4.5 ps, cooled it to 1400 K in 9 ps and then to 100 K, and relaxed it. r²SCAN at 500 eV (PAW, Γ point, dipole correction) then relaxed it for up to 12 steps, towards 0.12 eV/Å. Atoms tagged 0 stayed where the potentials put them, and those tagged 2 moved as one body. The undoped stacks' and crystalline oxides' values were calculated beforehand in the DFT code, with the same PAW files. A threshold shift is the vacuum step of a blank, which is the same stack with a layer of HfO₂, less this stack's.", "check_against_measurements": "This method missed its check: for six elements, differences between mean shifts were 0.32 V off, where 0.25 was allowed and predicting no change gives 0.44. That supports a large change's direction, and not its size. The other quantities are unchecked. No measured shift was compared for Sn.", "limits": "There is no silicon channel, gate metal or fixed charge, and the layer was put at the interface by hand. The potentials have no explicit long-range electrostatics. PET-MAD's energies favour large dipoles more than r²SCAN's do, so it probably exaggerates differences between layers. The slab's free faces can set its gap. The melt's height is fixed by an assumed volume for each oxide, which the added thickness mostly repeats.", "note": "This is one small glass. Its step scatters from glass to glass by 0.6 to 1.2 V, depending on the layer, so only the mean of many is a prediction. A state's shares are as the DFT code divides it among the atoms, and another division would give other shares.", "zero_of_the_shifts": "The blank only adds HfO₂ to HfO₂, which should shift nothing, yet its vacuum step lies 0.26 ± 0.05 V from that of the stack with no layer, for an unknown cause. So the zero of these shifts is unsure by about that much, and those from the blank were mostly more negative than the measured ones.", "threshold_shift_of_all_cells_V": {"mean": -0.511, "standard_error": 0.065, "cells": 123, "mean_from_the_stack_with_no_layer": -0.237}, "r2SCAN": {"vacuum_step_hafnia_less_silica_eV": -1.774, "slab_gap_eV": 2.869, "highest_filled_state_shares": {"O": 0.95, "Si": 0.03, "Hf": 0.0, "La": 0.02, "Sn": 0.0}, "lowest_empty_state_shares": {"O": 0.52, "Si": 0.05, "Hf": 0.0, "La": 0.02, "Sn": 0.41}, "threshold_shift_V": 0.312, "largest_force_left_eV_per_angstrom": 0.072, "dopants": {"La": {"effective_coordination_number": 5.38, "oxygen_bond_angstrom": 2.398, "share_of_its_oxygens_on_Si": 0.64, "share_of_its_oxygens_on_Hf": 0.43}, "Sn": {"effective_coordination_number": 4.42, "oxygen_bond_angstrom": 2.003, "share_of_its_oxygens_on_Si": 0.56, "share_of_its_oxygens_on_Hf": 0.33}}, "Si_O_Si_bridges": 38, "oxygens_on_one_Si": 20, "O_O_bonds": 0}, "structure_from_the_learned_potentials": {"cell_angstrom": [10.5, 10.5, 29.0], "elements": "O Si O O O O O O O O O O O Si Si Si O O Si Si O O O O Si Si O Si Si O Si O Si O O O O Si O Si Si O O O Si O O O O O Si O O O O O O O Si O Si O Si O O Si Si Si Si O O O Hf O O Hf Hf O O O O O O O O O O O O Hf O O O Hf O Hf O O O O O O Hf O Hf O O Hf Hf Hf O O Hf O O O Hf Hf O O O O Hf O Hf Hf O Hf O Hf O Hf O O Hf Hf O O O Hf O O O Hf La La O O La O O Sn O La O La O O O O La O Sn O O", "tags": "011001110001000011001101111100011001001110000010100101100001111000110011111211222221112122211112112122211122112122221122112121221122211222111212111111111111111111111", "positions_angstrom": [[9.02, 7.674, 5.882], [8.756, 2.125, 12.498], [3.209, 7.613, 10.699], [6.569, 7.898, 8.492], [5.704, 0.952, 7.534], [6.773, 5.229, 14.889], [3.637, 5.38, 16.463], [2.158, 1.748, 9.733], [7.184, 9.766, 5.944], [5.627, 4.313, 5.316], [6.888, 3.154, 7.201], [10.41, 8.512, 13.274], [9.786, 10.264, 5.842], [10.114, 6.482, 6.22], [3.222, 9.884, 6.162], [6.782, 3.162, 5.573], [0.692, 7.322, 10.218], [4.737, 6.872, 12.59], [4.653, 4.762, 6.582], [9.652, 3.538, 5.857], [5.594, 6.048, 10.147], [1.632, 10.379, 14.401], [3.261, 10.345, 7.714], [5.879, 2.358, 9.594], [5.455, 5.632, 11.697], [2.024, 7.877, 9.589], [1.942, 9.519, 9.612], [2.14, 4.836, 16.875], [9.175, 4.836, 8.479], [6.327, 1.685, 5.082], [5.993, 0.391, 6.01], [7.029, 10.35, 9.697], [5.299, 10.429, 12.996], [0.166, 2.249, 5.715], [3.303, 5.57, 6.157], [1.313, 4.368, 15.6], [5.41, 5.811, 7.548], [2.508, 6.942, 6.574], [5.703, 0.858, 11.756], [7.748, 5.039, 13.63], [7.688, 8.914, 9.214], [2.224, 7.022, 8.167], [3.272, 8.268, 6.082], [9.987, 6.098, 7.812], [8.67, 9.215, 6.373], [1.891, 0.118, 5.541], [8.291, 8.152, 10.487], [4.352, 3.371, 7.418], [7.916, 1.943, 11.136], [10.084, 5.055, 5.41], [0.534, 0.724, 6.244], [9.907, 4.343, 9.863], [1.067, 7.062, 5.863], [1.755, 8.922, 18.207], [6.995, 5.48, 12.225], [8.748, 9.251, 7.994], [8.274, 3.358, 5.001], [9.363, 3.619, 7.44], [5.638, 2.512, 8.007], [4.644, 3.494, 14.969], [6.628, 1.2, 10.492], [4.13, 9.493, 12.392], [1.24, 8.784, 14.134], [4.597, 10.316, 5.442], [0.81, 0.624, 7.874], [6.348, 6.304, 8.748], [3.818, 2.111, 14.824], [3.603, 7.997, 12.216], [2.168, 0.381, 8.764], [7.698, 5.417, 8.743], [2.592, 2.51, 13.857], [8.894, 6.182, 13.739], [0.208, 7.533, 18.687], [9.143, 8.828, 18.404], [7.31, 8.764, 20.278], [2.028, 0.687, 23.567], [2.073, 10.086, 19.934], [7.248, 6.116, 19.966], [3.777, 7.086, 23.998], [3.777, 9.893, 23.939], [7.276, 9.895, 23.947], [7.279, 1.836, 23.997], [3.778, 4.644, 23.944], [8.884, 1.042, 18.282], [7.221, 0.819, 20.121], [2.16, 3.648, 18.087], [9.017, 4.69, 21.991], [3.77, 5.979, 19.729], [9.026, 7.412, 22.183], [9.026, 0.69, 23.569], [5.526, 9.938, 21.985], [5.508, 1.056, 18.288], [7.393, 8.405, 16.395], [5.534, 10.126, 19.908], [0.34, 8.73, 20.36], [2.028, 5.938, 23.571], [2.114, 0.972, 18.392], [5.983, 6.053, 17.743], [9.016, 9.939, 21.985], [1.611, 6.058, 17.895], [7.275, 4.646, 23.952], [5.526, 4.69, 21.99], [5.528, 0.689, 23.57], [9.119, 3.528, 18.417], [5.551, 5.012, 19.838], [3.733, 8.808, 20.27], [3.777, 1.834, 23.997], [0.278, 3.275, 22.471], [1.997, 10.237, 16.506], [0.15, 2.077, 18.51], [2.025, 4.686, 21.988], [0.32, 6.074, 20.126], [3.779, 8.524, 22.468], [2.028, 2.159, 22.179], [5.528, 7.411, 22.185], [2.025, 9.935, 21.984], [2.012, 4.869, 19.897], [9.021, 4.97, 19.819], [0.275, 9.894, 23.936], [0.278, 7.086, 23.997], [0.223, 0.753, 20.026], [2.414, 7.825, 13.355], [0.278, 8.523, 22.467], [0.473, 1.282, 16.604], [7.277, 3.28, 22.474], [8.936, 10.19, 19.891], [7.279, 7.088, 23.999], [3.778, 3.275, 22.471], [0.428, 3.488, 20.237], [7.33, 2.326, 18.566], [0.279, 1.835, 23.996], [9.026, 5.94, 23.574], [5.53, 2.162, 22.185], [7.224, 3.587, 20.237], [7.41, 7.604, 18.364], [5.528, 5.939, 23.575], [9.028, 2.163, 22.183], [0.276, 4.644, 23.942], [5.7, 8.865, 18.313], [3.782, 2.162, 18.672], [5.253, 3.653, 18.328], [2.027, 7.409, 22.181], [9.1, 6.328, 18.235], [7.277, 8.528, 22.471], [8.371, 8.434, 14.39], [0.375, 2.154, 14.567], [1.088, 8.421, 15.728], [6.402, 9.584, 13.803], [3.819, 7.483, 17.846], [10.339, 2.182, 11.986], [4.538, 4.392, 12.034], [0.916, 3.118, 10.621], [1.489, 4.519, 11.822], [9.646, 6.605, 11.436], [3.796, 9.347, 16.354], [5.852, 10.288, 16.251], [3.822, 0.817, 20.172], [8.458, 3.588, 13.266], [4.749, 0.92, 14.185], [3.652, 3.47, 20.315], [2.965, 4.893, 13.559], [8.837, 1.056, 13.68], [5.768, 4.408, 16.409], [6.976, 2.794, 16.641], [3.444, 1.544, 16.311]]}, "structure_after_r2SCAN": {"cell_angstrom": [10.5, 10.5, 29.0], "elements": "O Si O O O O O O O O O O O Si Si Si O O Si Si O O O O Si Si O Si Si O Si O Si O O O O Si O Si Si O O O Si O O O O O Si O O O O O O O Si O Si O Si O O Si Si Si Si O O O Hf O O Hf Hf O O O O O O O O O O O O Hf O O O Hf O Hf O O O O O O Hf O Hf O O Hf Hf Hf O O Hf O O O Hf Hf O O O O Hf O Hf Hf O Hf O Hf O Hf O O Hf Hf O O O Hf O O O Hf La La O O La O O Sn O La O La O O O O La O Sn O O", "tags": "011001110001000011001101111100011001001110000010100101100001111000110011111211222221112122211112112122211122112122221122112121221122211222111212111111111111111111111", "positions_angstrom": [[9.02, 7.674, 5.882], [8.852, 2.072, 12.318], [3.268, 7.477, 10.563], [6.569, 7.898, 8.492], [5.704, 0.952, 7.534], [6.822, 4.733, 14.767], [3.53, 4.792, 16.18], [2.231, 1.761, 9.667], [7.184, 9.766, 5.944], [5.627, 4.313, 5.316], [6.888, 3.154, 7.201], [10.448, 8.34, 12.901], [9.786, 10.264, 5.842], [10.114, 6.482, 6.22], [3.222, 9.884, 6.162], [6.782, 3.162, 5.573], [0.699, 7.293, 10.202], [4.686, 6.458, 12.529], [4.653, 4.762, 6.582], [9.652, 3.538, 5.857], [5.619, 5.948, 10.133], [1.756, 9.994, 14.195], [3.261, 10.345, 7.714], [5.83, 2.32, 9.599], [5.576, 5.359, 11.626], [2.023, 7.861, 9.576], [1.965, 9.51, 9.624], [2.085, 4.185, 16.627], [9.175, 4.836, 8.479], [6.327, 1.685, 5.082], [5.993, 0.391, 6.01], [7.028, 10.358, 9.616], [5.568, 10.067, 12.872], [0.166, 2.249, 5.715], [3.303, 5.57, 6.157], [1.236, 3.768, 15.355], [5.41, 5.811, 7.548], [2.508, 6.942, 6.574], [5.867, 0.703, 11.783], [7.854, 4.872, 13.558], [7.679, 8.918, 9.193], [2.224, 7.022, 8.167], [3.272, 8.268, 6.082], [9.987, 6.098, 7.812], [8.67, 9.215, 6.373], [1.891, 0.118, 5.541], [8.245, 8.155, 10.469], [4.352, 3.371, 7.418], [7.948, 1.973, 10.997], [10.084, 5.055, 5.41], [0.534, 0.724, 6.244], [9.931, 4.342, 9.847], [1.067, 7.062, 5.863], [1.623, 8.205, 17.932], [7.117, 5.373, 12.161], [8.748, 9.251, 7.994], [8.274, 3.358, 5.001], [9.363, 3.619, 7.44], [5.638, 2.512, 8.007], [4.725, 2.889, 14.835], [6.649, 1.177, 10.454], [4.482, 9.08, 12.213], [1.261, 8.482, 13.8], [4.597, 10.316, 5.442], [0.81, 0.624, 7.874], [6.348, 6.304, 8.748], [3.857, 1.538, 14.655], [3.712, 7.69, 12.082], [2.168, 0.381, 8.764], [7.698, 5.417, 8.743], [2.723, 2.025, 13.627], [8.899, 6.093, 13.774], [0.118, 6.762, 18.461], [9.092, 8.078, 18.104], [7.26, 7.96, 20.009], [1.954, -0.15, 23.3], [1.99, 9.325, 19.674], [7.159, 5.324, 19.758], [3.703, 6.249, 23.732], [3.703, 9.056, 23.673], [7.202, 9.058, 23.68], [7.205, 0.999, 23.731], [3.704, 3.806, 23.678], [8.796, 0.258, 18.032], [7.15, 0.022, 19.89], [2.148, 2.976, 17.804], [8.943, 3.853, 21.724], [3.685, 5.194, 19.499], [8.952, 6.574, 21.917], [8.952, -0.148, 23.303], [5.452, 9.101, 21.719], [5.461, 0.323, 18.039], [7.268, 7.7, 16.211], [5.45, 9.374, 19.662], [0.256, 7.928, 20.114], [1.954, 5.101, 23.305], [2.014, 0.272, 18.16], [5.923, 5.321, 17.538], [8.942, 9.102, 21.718], [1.513, 5.367, 17.657], [7.201, 3.809, 23.686], [5.452, 3.853, 21.723], [5.454, -0.149, 23.304], [9.043, 2.768, 18.217], [5.464, 4.231, 19.603], [3.629, 8.015, 20.006], [3.703, 0.997, 23.73], [0.204, 2.437, 22.205], [1.902, 9.649, 16.295], [0.044, 1.308, 18.279], [1.951, 3.848, 21.722], [0.23, 5.269, 19.89], [3.705, 7.687, 22.202], [1.954, 1.322, 21.913], [5.454, 6.574, 21.919], [1.951, 9.097, 21.717], [1.933, 4.092, 19.651], [8.916, 4.217, 19.591], [0.201, 9.056, 23.67], [0.204, 6.249, 23.73], [0.139, -0.052, 19.776], [2.483, 7.571, 13.171], [0.204, 7.686, 22.2], [0.362, 0.625, 16.351], [7.203, 2.442, 22.207], [8.859, 9.394, 19.634], [7.205, 6.25, 23.733], [3.704, 2.438, 22.204], [0.405, 2.663, 19.975], [7.263, 1.553, 18.334], [0.205, 0.998, 23.729], [8.952, 5.103, 23.308], [5.456, 1.324, 21.918], [7.126, 2.788, 19.994], [7.325, 6.858, 18.109], [5.454, 5.102, 23.308], [8.954, 1.326, 21.916], [0.202, 3.807, 23.676], [5.596, 8.108, 18.1], [3.723, 1.435, 18.379], [5.193, 2.922, 18.048], [1.953, 6.571, 21.915], [9.001, 5.571, 18.013], [7.203, 7.691, 22.204], [8.739, 8.28, 14.578], [0.484, 1.69, 14.328], [0.795, 8.073, 15.342], [6.708, 9.273, 13.692], [3.713, 6.765, 17.651], [10.421, 2.063, 11.777], [4.825, 4.007, 11.937], [0.969, 3.1, 10.488], [1.69, 4.392, 11.698], [9.575, 6.596, 11.354], [3.638, 8.642, 16.151], [5.707, 9.506, 16.033], [3.742, 0.032, 19.871], [8.67, 3.523, 13.104], [4.8, 0.331, 14.107], [3.594, 2.677, 20.054], [3.175, 4.412, 13.427], [8.909, 0.951, 13.449], [5.89, 3.735, 16.203], [7.014, 2.101, 16.429], [3.378, 0.955, 16.118]]}, "run_times": ["melt and quench of 2 cells with the learned potential PET-MAD, 64 runs (165 atoms): 2,073 to 5,273 s each on 4 vCPUs (AMD EPYC, Intel Xeon).", "r²SCAN relaxation, 128 runs (165 atoms): 131 to 2,076 s each on 16 vCPUs (AMD EPYC, Intel Xeon).", "HSE06 single point, 4 runs (165 atoms): 405 to 463 s each on 16 vCPUs (AMD EPYC)."]}